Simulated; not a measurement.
{"formula": "K2AgCdBr5", "space_group": "Cmc2_1", "property": "electric field gradients and quadrupole couplings", "method": {"name": "r²SCAN+rVV10", "program": "dft", "known_error": "In our tests on 74 crystals, 83 quadrupole couplings of various elements lay typically 10% from the measured ones, and within 25% four times in five, though small ones can be far off."}, "notes": ["The gradients are for atoms at rest. Vzz is the tensor's principal value of largest size. A coupling is the size of eQVzz/h, for the isotope's tabulated quadrupole moment Q (Stone, IAEA, INDC(NDS)-0833, 2021). A site's number counts its element's sites in the structure's order.", "The remaining notes are on the crystal's structure and ground state.", "r²SCAN+rVV10 puts Cu's and Ag's filled d levels too high, so such a compound's gap is typically 1 to 2 eV too narrow, and can close."], "caution": "Some of these results are doubtful; see the notes after them.", "values": {"sites": {"K1": {"Vzz_1e21_V_per_m2": 0.61, "asymmetry": 0.06, "isotope": "39K", "quadrupole_coupling_size_MHz": 0.896, "highest_NQR_line_MHz": 0.448}, "K2": {"Vzz_1e21_V_per_m2": 0.71, "asymmetry": 0.53, "isotope": "39K", "quadrupole_coupling_size_MHz": 1.03, "highest_NQR_line_MHz": 0.541}, "Ag": {"Vzz_1e21_V_per_m2": 4.32, "asymmetry": 0.65}, "Cd": {"Vzz_1e21_V_per_m2": -2.13, "asymmetry": 0.87}, "Br1": {"Vzz_1e21_V_per_m2": -22.1, "asymmetry": 0.55, "Vzz_axis": "at 89° to its shortest bond (to Cd)", "isotope": "79Br", "quadrupole_coupling_size_MHz": 165, "highest_NQR_line_MHz": 86.5}, "Br2": {"Vzz_1e21_V_per_m2": -7.18, "asymmetry": 0.08, "Vzz_axis": "at 63° to its shortest bond (to Ag)", "isotope": "79Br", "quadrupole_coupling_size_MHz": 53.6, "highest_NQR_line_MHz": 26.8}, "Br3": {"Vzz_1e21_V_per_m2": 13.4, "asymmetry": 0.83, "Vzz_axis": "towards a neighbouring Cd", "isotope": "79Br", "quadrupole_coupling_size_MHz": 99.8, "highest_NQR_line_MHz": 55.4}, "Br4": {"Vzz_1e21_V_per_m2": 12.8, "asymmetry": 0.22, "Vzz_axis": "towards a neighbouring Ag", "isotope": "79Br", "quadrupole_coupling_size_MHz": 95.5, "highest_NQR_line_MHz": 48.1}, "Br5": {"Vzz_1e21_V_per_m2": 17.4, "asymmetry": 0.06, "Vzz_axis": "towards a neighbouring Cd", "isotope": "79Br", "quadrupole_coupling_size_MHz": 130, "highest_NQR_line_MHz": 65.0}}}, "structure": {"cell": {"a": 4.332, "b": 19.414, "c": 12.647}, "sites": [["K", "4a", 0, 0.109, 0], ["K", "4a", 0, 0.13, 0.3736], ["Ag", "4a", 0, 0.2292, 0.7028], ["Cd", "4a", 0, 0.4091, 0.1592], ["Br", "4a", 0, 0.033, 0.7432], ["Br", "4a", 0, 0.3114, 0.3328], ["Br", "4a", 0, 0.2925, 0.0431], ["Br", "4a", 0, 0.3648, 0.6874], ["Br", "4a", 0, 0.4808, 0.9782]], "relaxed_in": "r²SCAN+rVV10", "starting_structure": "a calculated one from the Alexandria database"}, "ground_state": {"method": "r²SCAN+rVV10", "program": "dft", "energy_above_hull_meV_per_atom": 26, "magnetic_order": "none"}, "notes_on_the_results": {"notes": ["By Löwdin's projections, Br1's p orbital along the axis of Vzz holds 1.96 electrons, and the two across it 1.83 each on average; Br3's p orbital along the axis of Vzz holds 1.82 electrons, and the two across it 1.90 each on average; Br5's p orbital along the axis of Vzz holds 1.82 electrons, and the two across it 1.94 each on average. These counts move charge from anions to cations, so they compare only between sites with like neighbours, and to about 0.03 electron. In our tests an imbalance of under 0.2 electron followed the gradient poorly.", "Where the asymmetry is near 1, Vzz's sign and axis say little.", "The remaining notes are on the crystal's structure and ground state.", "The crystal's relaxation moved far from the starting structure."]}, "run_times": {"this_property": ["r²SCAN+rVV10 single point with electric field gradients (18 atoms, 80 k-points): 29 s on 16 vCPUs (Intel Xeon).", "r²SCAN+rVV10 single point (18 atoms, 80 k-points): 17 s on 16 vCPUs (AMD EPYC).", "Together these used 12 vCPU-minutes."]}}